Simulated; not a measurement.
{"formula": "Bi2InO4Cl", "space_group": "P4/mmm", "property": "refractive index and optical absorption", "method": {"name": "r²SCAN by independent particles, moved to HSE06's gap, without excitons, local fields, phonons or spin–orbit coupling", "program": "dft", "known_error": "In our tests on 54 crystals with direct gaps over 1.2 eV, it missed the refractive index measured below the gap by 3% on average, while Abbe numbers were about a quarter too high, and absorption near the edge was often only half the measured."}, "notes": ["If p, d or f levels of Bi form a band edge, spin–orbit coupling mixes them, which can shrink the spread between polarisations.", "The onsets share the error of HSE06's gap. In our tests on 56 compounds of Tl, Pb or Bi, HSE06 without spin–orbit coupling missed the measured gap by 0.5 eV on average, and was usually too wide.", "The remaining notes are on the crystal's structure and ground state.", "The gap of an oxide of Zn, Cd, In or tetravalent Sn in r²SCAN is often half the real one.", "With spin–orbit coupling a gap in r²SCAN is usually too narrow, so it needn't be nearer the real one than the gap without."], "caution": "Some of these results are doubtful; see the notes after them.", "structure": {"cell": {"a": 3.806, "c": 8.951}, "sites": [["Bi", "2g", 0, 0, 0.2742], ["In", "1c", 0.5, 0.5, 0], ["O", "4i", 0, 0.5, 0.1476], ["Cl", "1d", 0.5, 0.5, 0.5]], "relaxed_in": "r²SCAN", "starting_structure": "a calculated one, made by putting other elements into a structure from the Materials Project or the Crystallography Open Database and relaxing it with the learned potential PET-OMat"}, "values": {"refractive_index_at_long_wavelengths": 2.23, "electronic_permittivity": 4.98, "refractive_index_at_589_nm": 2.31, "refractive_index_at_589_nm_by_polarisation": {"across c": 2.34, "along c": 2.26}, "birefringence_at_long_wavelengths": 0.082, "birefringence_at_589_nm": 0.08, "abbe_number": 20, "onset_of_direct_absorption_at_1_per_μm_eV": 3.11, "onset_above_band_gap_eV": 0.55, "onset_of_direct_absorption_at_10_per_μm_eV": 4.68, "direct_absorption_at_589_nm_per_μm": 0, "efficiency_of_an_ideal_solar_cell_0.5_μm_thick_by_direct_absorption_percent": 2.4}, "ground_state": {"method": "r²SCAN", "program": "dft", "energy_above_hull_meV_per_atom": 8, "magnetic_order": "none"}, "notes_on_the_results": {"notes": ["Every transition is moved up by 0.59 eV, which makes the least direct gap 3.06 eV, as in HSE06. The band gap in HSE06 is 2.56 eV, and without phonons nothing is absorbed between the two.", "The transition across r²SCAN's least direct gap, at Γ, is allowed: its Kane energy 2|p|²/m is 1.43 eV, as a mean over polarisations (0.00 across c and 4.3 along c).", "Some polarisation reaches 1 per μm at 3.06 eV, and at 3.88 eV all of them do, a spread of 0.82 eV. By axis, it is first reached at 3.88 eV across c and 3.06 eV along c.", "Up to 10 eV, the mean ε₂, smoothed by 0.1 eV, has a peak of 8.5 at 7.0 eV.", "Sunlight (AM1.5G) offers 5.5 mA/cm² above the band gap of 2.56 eV, of which a film 500 nm thick on a mirror, with no reflection at its front, absorbs 1.2 by direct transitions. With only the radiative loss of a perfect absorber with that gap, a film's efficiency would be 2.4%. With so indirect a gap a real film also absorbs with a phonon's help, as silicon does, and could be far more efficient.", "Spin–orbit coupling, which is left out, narrows the least direct gap by 0.21 eV, and may move the onsets by as much."]}, "run_times": {"this_property": ["HSE06 single point with band energies (8 atoms, 72 k-points, bands at 3 k-points): 10 s on 16 vCPUs (AMD EPYC).", "r²SCAN single point with independent-particle optics (8 atoms, 128 k-points, 65 bands, k·p interpolation between the k-points): 17 s on 4 vCPUs (AMD EPYC).", "r²SCAN single point with independent-particle optics (8 atoms, 128 k-points, 1 k-point for the optics, 13 empty bands): 5 s on 4 vCPUs (AMD EPYC).", "Together these used 4.1 vCPU-minutes."]}}